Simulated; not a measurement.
{"formula": "Mg6Bi2PN", "space_group": "Fm-3m", "property": "phonon spectrum", "method": {"name": "harmonic phonons by finite displacements in r²SCAN", "program": "Our DFT code for the forces and phonopy 4.13 for the interpolation, with our own scripts for the force constants and sums", "known_error": "In our tests of r²SCAN, 11 of 136 crystals with a measured structure had an imaginary mode, and in 7 crystals whose lowest mode was at 20i to 73i cm⁻¹, VASP's lay within 9 cm⁻¹ of it."}, "notes": ["The force constants are from frozen waves at 3 distinct wavevectors, on a superlattice that is at least 13 Å across.", "The LO–TO splitting is from Born charges and ε∞ found by perturbation theory in our DFT code with r²SCAN.", "The optical frequencies at Γ are without the shift of the longitudinal modes.", "The zone's boundary is listed only where a wave doubles the cell.", "The dispersion's lines are in the reciprocal axes of the conventional cell, and run from Γ up to the wave that doubles the primitive cell. A point with * is interpolated, which is least sure for the lowest branches, and can make a real mode imaginary. At ζ = 0 the longitudinal modes have their shift for that direction. A mode with * that lies below the lowest calculated one may be the interpolation's own error.", "A negative frequency is an imaginary one.", "The vibrations are calculated without spin–orbit coupling, which can shift them with such heavy atoms.", "The remaining notes are on the crystal's structure and ground state.", "The ground state's two gaps alone don't show whether spin–orbit coupling has inverted the bands.", "Without spin–orbit coupling, the gap in r²SCAN of a compound of Pb, Bi or Po can be far wider than the real one, as it is in PbTe and Bi₂Te₃.", "With spin–orbit coupling a gap in r²SCAN is usually too narrow, unless the bands are inverted, so it needn't be nearer the real one than the gap without."], "caution": "Some of these results are doubtful; see the notes after them.", "structure": {"cell": {"a": 9.273}, "sites": [["Mg", "24e", 0.27, 0, 0], ["Bi", "8c", 0.25, 0.25, 0.25], ["P", "4a", 0, 0, 0], ["N", "4b", 0.5, 0.5, 0.5]], "relaxed_in": "r²SCAN", "starting_structure": "a calculated one from the Materials Project"}, "values": {"has_imaginary_modes": true, "most_imaginary_frequency_cm-1": -48, "most_imaginary_at": "Γ", "highest_frequency_cm-1": 525, "optical_frequencies_at_gamma_cm-1": [-48, -48, -48, 81, 81, 81, 104, 104, 104, 115, 115, 115, 182, 182, 182, 189, 189, 189, 306, 306, 373, 373, 373, 418, 487, 487, 487], "highest_longitudinal_frequency_at_gamma_cm-1": 525, "frequencies_at_zone_boundary_cm-1": {"X": [-30, 60, 64, 64, 66, 66, 80, 80, 85, 86, 86, 124, 124, 127, 143, 190, 190, 218, 218, 221, 297, 305, 337, 353, 353, 395, 419, 486, 486, 505], "L": [-15, 42, 42, 64, 64, 73, 73, 75, 77, 105, 112, 112, 141, 141, 171, 176, 176, 195, 195, 226, 250, 292, 292, 337, 383, 383, 442, 482, 482, 499]}, "dispersion_cm-1": {"(ζ, 0, 0)": {"ζ = 0": [-48, -48, -48, 0, 0, 0, 81, 81, 81, 104, 104, 115, 115, 115, 133, 182, 182, 189, 189, 189, 232, 306, 306, 373, 373, 373, 418, 487, 487, 525], "ζ = 1/3*": [-50, -23, -23, 26, 26, 51, 77, 80, 80, 101, 101, 120, 120, 120, 155, 179, 179, 194, 194, 215, 219, 306, 310, 368, 368, 371, 426, 486, 486, 519], "ζ = 1/2*": [-49, 35, 35, 39, 39, 67, 72, 78, 78, 98, 98, 123, 123, 127, 173, 179, 179, 197, 202, 202, 247, 305, 316, 363, 363, 375, 429, 485, 485, 514], "ζ = 1": [-30, 60, 64, 64, 66, 66, 80, 80, 85, 86, 86, 124, 124, 127, 143, 190, 190, 218, 218, 221, 297, 305, 337, 353, 353, 395, 419, 486, 486, 505]}, "(ζ, ζ, 0)": {"ζ = 0": [-48, -48, -48, 0, 0, 0, 81, 81, 81, 104, 104, 115, 115, 115, 133, 182, 182, 189, 189, 189, 232, 306, 306, 373, 373, 373, 418, 487, 487, 525], "ζ = 1/2*": [17, 29, 42, 52, 67, 73, 74, 75, 80, 102, 110, 118, 131, 137, 140, 185, 197, 198, 213, 223, 238, 292, 319, 349, 367, 384, 436, 483, 487, 499], "ζ = 1": [-30, 60, 64, 64, 66, 66, 80, 80, 85, 86, 86, 124, 124, 127, 143, 190, 190, 218, 218, 221, 297, 305, 337, 353, 353, 395, 419, 486, 486, 505]}, "(ζ, ζ, ζ)": {"ζ = 0": [-48, -48, -48, 0, 0, 0, 81, 81, 81, 104, 104, 115, 115, 115, 133, 182, 182, 189, 189, 189, 232, 306, 306, 373, 373, 373, 418, 487, 487, 525], "ζ = 1/4*": [-36, -17, -17, 41, 41, 58, 78, 79, 79, 107, 107, 110, 128, 128, 145, 182, 182, 193, 193, 214, 242, 299, 299, 350, 376, 376, 432, 485, 485, 514], "ζ = 1/2": [-15, 42, 42, 64, 64, 73, 73, 75, 77, 105, 112, 112, 141, 141, 171, 176, 176, 195, 195, 226, 250, 292, 292, 337, 383, 383, 442, 482, 482, 499]}}, "density_of_states": {"bin_width_cm-1": 40, "percent_of_modes": [4, 22, 10, 11, 9, 8, 3, 5, 5, 7, 3, 0, 10, 0], "percent_imaginary": 2.9}, "mean_frequency_cm-1": null, "zero_point_energy_meV_per_atom": null, "vibrational_entropy_J_per_K_mol_atoms": null, "isochoric_heat_capacity_J_per_K_mol_atoms": null}, "ground_state": {"method": "r²SCAN", "program": "our DFT code", "energy_above_hull_meV_per_atom": 35, "magnetic_order": "none"}, "notes_on_the_results": {"notes": ["There are imaginary modes at 3 of the 3 wavevectors that were calculated. The lowest calculated mode is 48i cm⁻¹ at Γ. It has 100% of its kinetic energy on Mg. Mg moves furthest. So the crystal would distort at 0 K, unless zero-point motion prevents it. Heat can make such a structure stable, which harmonic phonons can't show.", "The sums over the modes don't count as values, since they need every mode to be real. With every imaginary mode, which is 2.9% of all, taken as a real one of the same size, the sums over the zone give a mean frequency of 205 cm⁻¹, a zero-point energy of 38.1 meV per atom, and at 298 K an entropy of 34.3 and a heat capacity of 22.4 J/(K·mol of atoms). The lowest gap in the spectrum runs from 395 to 418 cm⁻¹."]}, "run_times": {"this_property": ["Our DFT code, r²SCAN single point (10 atoms, 8×8×8 k-mesh): 19 s on 4 vCPUs (Intel Xeon).", "Our DFT code, r²SCAN single point, 12 runs: from 13 s (10 atoms, 8×8×8 k-mesh) to 99 s (20 atoms, 256 k-points) on 16 vCPUs, summing to 11 min.", "Our DFT code, r²SCAN DFPT permittivity and Born charges with their ground state (10 atoms, 5×5×5 k-mesh, 7×7×7 k-mesh for the density and further k-points of its own for the field's response): 33 s on 16 vCPUs (Intel Xeon).", "phonopy, phonon spectrum and thermal properties from given force constants (10 atoms): 6 s on 4 vCPUs (AMD EPYC).", "phonopy, phonon density of states from given force constants (10 atoms): 4 s on 4 vCPUs (AMD EPYC).", "phonopy, phonon dispersion from given force constants (10 atoms): 4 s on 4 vCPUs (AMD EPYC).", "Together these used 3.0 vCPU-hours."]}}